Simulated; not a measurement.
{"formula": "Co7B3", "space_group": "P6_3mc", "property": "magnetocrystalline anisotropy and orbital moments", "method": {"name": "r²SCAN with spin–orbit coupling, in the projected form, by second variation, summed by tetrahedra, without the spins' canting", "program": "dft", "known_error": "On 20 ferromagnetic metals in our tests, given their measured structures and orders, it had the measured easy direction for 16 and the anisotropy constant within a factor of two for 10, but another order can reverse its sign. r²SCAN has no unique form for spins that can tilt. On 60 random magnets with small cells, in the DFT code but with smearing, older PAW data and coarser k-meshes, the spin–orbit part in its multicollinear form, which we trust less, differed from the projected form's by a median of 21%, and had the other sign for 6."}, "notes": ["The anisotropy field is 2K/M, the magnetic hardness is √(K/μ₀M²), and the bound on the energy product is for a coercivity as large as that field.", "The anisotropy is for 0 K, and includes the dipolar energy. We haven't tested the orbital moments against measurements.", "An element's sites are numbered as they come in the structure.", "The remaining notes are on the crystal's structure and ground state.", "r²SCAN puts the magnetic metals Cr, Fe and Co too low in energy beside many of their compounds, so one that has been made can seem unstable, most of all where that element is among its competing phases.", "r²SCAN can give a metal moments that are too large, or that the real one lacks, and can choose the wrong order."], "structure": {"cell": {"a": 6.962, "c": 4.285}, "sites": [["Co", "2b", "1/3", "2/3", 0], ["Co", "6c", 0.1234, 0.8766, 0.2074], ["Co", "6c", 0.4596, 0.5404, 0.4911], ["B", "6c", 0.1882, 0.8118, 0.7694]], "relaxed_in": "r²SCAN", "starting_structure": "a guess, made by putting other elements into another crystal's structure, and relaxing or resizing it with learned potentials"}, "values": {"anisotropy_constant_MJ_per_m3": 0.18, "anisotropy_energy_meV_per_magnetic_atom": 0.015, "easy_axis": "c", "direction_is_clear_of_the_k_point_error": true, "anisotropy_field_T": 0.37, "magnetic_hardness_parameter": 0.39, "bound_on_the_energy_product_kJ_per_m3": 255, "spin_magnetisation_T": 1.24, "orbital_moments_μB": {"spins along c": {"Co1": 0.044, "Co2": 0.038, "Co3": 0.052}, "spins along a": {"Co1": 0.043, "Co2": 0.043, "Co3": 0.05}}}, "ground_state": {"method": "r²SCAN", "program": "dft", "energy_above_hull_meV_per_atom": 38, "magnetic_order": "ferromagnetic"}, "notes_on_the_results": {"notes": ["Spin–orbit coupling is added to the collinear state by second variation. In r²SCAN the spin moments within atomic spheres are Co1 1.48, Co2 1.31, Co3 1.57, B −0.08 μB.", "The easy axis is c. Spins at right angles to it, along a, cost 0.0146 meV per magnetic atom more, so K = 0.182 MJ/m³, to within about 0.030 from the k-points and how they are summed.", "In meV per magnetic atom, the energy along a less that along c is made of +0.0138 from spin–orbit coupling in second variation with smearing, −0.0015 from removing the smearing and +0.0023 from the dipolar fields between the atoms (without a sample's shape). Half the change in each element's spin–orbit energy is Co +0.0145, B +0.0000. That splits what two elements cause together equally between them, and would add up to the first part if second order were exact.", "Orbital moments are means over a site's atoms, projected on orthogonalised (Löwdin) atomic orbitals, in second variation, and positive where parallel to the atom's spin.", "The dipolar part is summed over the spin density of the run without spin–orbit coupling. It leaves out each atom's field on itself, taking an atom to be all the points that lie nearest to it. With touching spheres as the atoms, it would be +0.0022 meV per magnetic atom, in place of +0.0023.", "In its projected form, r²SCAN sees the spin density only along the direction that is being tested, so a tilt of the spins away from that direction has no exchange field. Symmetry lets the spins cant when they lie along some of these directions. The projected form leaves out the energy of that canting, which can exceed the whole anisotropy, and reverse its sign.", "The finest k-mesh has 1,944 points. The directions' energies are summed on it by tetrahedra, which have no smearing but converge more slowly with the k-mesh. The density, the spin and orbital moments and the elements' shares have a Gaussian smearing of 0.1 eV. The PAW data and the cutoff, of 561 eV, are the defaults of the DFT code."]}, "run_times": {"this_property": ["r²SCAN single point (20 atoms, 243 k-points, spin-polarised): 43 s on 4 vCPUs (Intel Xeon).", "NumPy and SciPy, dipolar sum over the spin density: 11 s on 4 vCPUs (Intel Xeon).", "r²SCAN single point with force-theorem magnetic anisotropy, continued from the converged state (20 atoms, 243 k-points, 1,944-point k-mesh for the non-self-consistent bands, spin-polarised): 6.9 min on 4 vCPUs (Intel Xeon).", "Together these used 31 vCPU-minutes."]}}